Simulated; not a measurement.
{"formula": "Mn9(PO4)8", "space_group": "P-1", "property": "magnetic ground state among collinear orders", "method": {"name": "r²SCAN+U (U = 1.7 eV on Mn)", "program": "dft", "known_error": "On oxides and halides with a U in our tests, it told rightly whether a magnet has a net moment or is an antiferromagnet in 158 of 184, missed measured ordered moments by 0.3 μB on average, and gave an order to 10 of 11 that really have none. Its competing phases and elements may have used any of our builds. Put on one zero, their energies agreed within 0.13 meV per atom in nine of ten, but about one magnetic run in fifty ended in another state."}, "notes": ["The moments are spins alone, and a site's is that within a sphere whose radius is about 0.4 of its atom's shortest bond.", "A label such as Mn1 counts that element's sites, in the structure's order.", "In our tests on oxides of divalent Mn or Ni, the gap in r²SCAN with a U was mostly too narrow, by up to 1.8 eV."], "caution": "Some of these results are doubtful; see the notes after them.", "structure": {"cell": {"a": 8.824, "b": 8.953, "c": 9.241, "alpha": 112.61, "beta": 99.83, "gamma": 102.33}, "sites": [["Mn", "1a", 0, 0, 0], ["Mn", "1e", 0.5, 0.5, 0], ["Mn", "1f", 0.5, 0, 0.5], ["Mn", "2i", 0.1682, 0.8011, 0.5371], ["Mn", "2i", 0.2185, 0.3755, 0.4391], ["Mn", "2i", 0.2797, 0.8185, 0.0455], ["P", "2i", 0.1008, 0.5537, 0.7042], ["P", "2i", 0.1536, 0.9623, 0.2761], ["P", "2i", 0.3477, 0.1191, 0.8924], ["P", "2i", 0.4494, 0.6165, 0.3475], ["O", "2i", 0.0651, 0.364, 0.5787], ["O", "2i", 0.0588, 0.4074, 0.2927], ["O", "2i", 0.0751, 0.8225, 0.0942], ["O", "2i", 0.1064, 0.1169, 0.2767], ["O", "2i", 0.108, 0.9149, 0.4045], ["O", "2i", 0.1932, 0.5895, 0.8751], ["O", "2i", 0.211, 0.651, 0.6358], ["O", "2i", 0.2306, 0.0143, 0.9505], ["O", "2i", 0.3257, 0.2956, 0.9324], ["O", "2i", 0.3258, 0.0196, 0.708], ["O", "2i", 0.3357, 0.9784, 0.2815], ["O", "2i", 0.3663, 0.3275, 0.5765], ["O", "2i", 0.3732, 0.4436, 0.3416], ["O", "2i", 0.3764, 0.753, 0.442], ["O", "2i", 0.4203, 0.6098, 0.1753], ["O", "2i", 0.4788, 0.8469, 1.0087]], "relaxed_in": "r²SCAN+U (U = 1.7 eV on Mn)", "starting_structure": "a calculated one from the Materials Project"}, "values": {"magnetic_order": "ferrimagnetic", "kind_of_order_is_decided_in_this_method": false, "net_moment_μB_per_formula_unit": 3.0, "magnetisation_T": 0.055, "site_moments_μB": {"Mn1": -4.26, "Mn2": 3.32, "Mn3": -4.15, "Mn4": 3.75, "Mn5": 3.32, "Mn6": -3.28, "O8": -0.04}, "list_of_orders": [{"order": "the ground state's order (spins opposed in all of the Mn3–Mn4 pairs at 3.23 Å, none of the Mn1–Mn6 pairs at 3.29 Å and all of the Mn2–Mn6 pairs at 3.72 Å)", "energy_meV_per_magnetic_atom": -0.3}, {"order": "spins opposed in all of the Mn3–Mn4 pairs at 3.23 Å, all of the Mn1–Mn6 pairs at 3.29 Å and all of the Mn2–Mn6 pairs at 3.72 Å", "energy_meV_per_magnetic_atom": 0.0}, {"order": "parallel spins", "energy_meV_per_magnetic_atom": 0}]}, "ground_state": {"method": "r²SCAN+U", "program": "dft", "energy_above_hull_meV_per_atom": 62}, "notes_on_the_results": {"notes": ["By their coarse meshes of k-points, the list's energies can be several meV off.", "The lowest orders that were compared lie within 1 meV per magnetic atom of each other, so in this method the crystal would order only below about 10 K, if at all, unless other pairs of spins couple more strongly.", "The magnetic order is undecided, since the lowest states are too close to rank with confidence. One of them has a net moment of 39.0 μB per formula unit, and the values are for another. Spins are opposed in all of the Mn3–Mn4 pairs at 3.23 Å and in none of the Mn1–Mn6 pairs at 3.29 Å.", "This is the lowest state found from 72 collinear starts. The list's distances and energies, per Mn, are from rougher runs with fewer k-points, on the structure relaxed from parallel spins. With the full k-points, and relaxed only where that promised a gain, this state lies 0.3 meV per Mn below parallel spins. Relaxing this order promised next to no gain, so its structure is the one to which the parallel start relaxed. In the rougher runs, an opposed order at +1.8 meV per Mn has a gap in r²SCAN+U that is 0.10 eV wider than parallel spins'. The list leaves out further states, from +0.1 up.", "The electrons with a U may settle in several states, and this is the lowest that a search found in this cell."]}}